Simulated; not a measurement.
{"formula": "Ca2Au5Ge2", "space_group": "P4/mmm", "property": "Mössbauer parameters", "of": {"nucleus": "197Au"}, "method": {"name": "r²SCAN", "program": "dft", "known_error": "Those of linear gold(I) were 11 to 38% too small, and those of square-planar gold(III) up to 1.9 mm/s off, most of all where the measured one is near zero."}, "notes": ["Spin–orbit coupling is left out, which can move the gradients at and beside Au. In our tests it moved some heavy elements' by next to nothing, and Bi's in Bi₂Se₃ by over half.", "Where the asymmetry is near 1, the signs and Vzz's axis say little.", "The line was fitted to shifts from −1.47 to +2.45 mm/s, so one outside that range may be further off."], "structure": {"cell": {"a": 4.482, "c": 9.091}, "sites": [["Ca", "1a", 0, 0, 0], ["Ca", "1b", 0, 0, 0.5], ["Au", "1c", 0.5, 0.5, 0], ["Au", "4i", 0, 0.5, 0.225], ["Ge", "2h", 0.5, 0.5, 0.3617]], "relaxed_in": "r²SCAN", "starting_structure": "a calculated one from the Alexandria database"}, "values": {"sites": {"Au1": {"isomer_shift_mm_per_s": null, "quadrupole_splitting_mm_per_s": null}, "Au2": {"isomer_shift_mm_per_s": null, "quadrupole_splitting_mm_per_s": 1.84, "Vzz_1e21_V_per_m2": 15.4, "asymmetry": 0.91, "Vzz_axis": "at right angles to c"}}}, "ground_state": {"method": "r²SCAN", "program": "dft", "energy_above_hull_meV_per_atom": 79, "magnetic_order": "none"}, "notes_on_the_results": {"notes": ["The parameters are for atoms at rest. Velocities are for the γ ray of 77.3 keV. The splitting has the sign of eQVzz, for the ground level's tabulated quadrupole moment Q of +547 mb (Stone, IAEA, INDC(NDS)-0833, 2021). A site's number counts its element's sites in the structure's order.", "At Au1 the isomer shift comes out as +1.49 mm/s.", "At Au1 the calculation gives a quadrupole splitting of 0.00 mm/s, from Vzz = −0.030 along c (towards a neighbouring Ge) and η = 0 (a coarser mesh of k-points changes it by 0.01 mm/s), with Vzz in 10²¹ V/m². The mesh changes the quadrupole splitting by more than its size, so it isn't given as a value.", "At Au2 the isomer shift comes out as +2.97 mm/s.", "By Löwdin's projections in the DFT code, Au1's d orbitals hold 9.70 electrons, and dxy + dx²−y² − (dxz + dyz)/2 − dz² is 0.00, with z along the axis of Vzz; Au2's d orbitals hold 9.66 electrons, and dxy + dx²−y² − (dxz + dyz)/2 − dz² is −0.07, with z along the axis of Vzz. These counts move charge from anions to cations, so they compare only between sites with like neighbours, and to about 0.03 electron. A positive imbalance makes Vzz more positive, but uneven p orbitals, which aren't counted, often outweigh it.", "The isomer shift is against a source in Pt, from the density at the nucleus by a straight line that is fitted to the measured shifts of 12 sites. It misses those by nearly a fifth of their range, so the shift isn't given as a value."]}, "run_times": {"this_property": ["r²SCAN single point with electric field gradients (9 atoms, 2,250 k-points): 2.9 min on 4 vCPUs (Intel Xeon).", "r²SCAN single point with electric field gradients on a coarser k-mesh as a check (9 atoms, 980 k-points): 82 s on 4 vCPUs (Intel Xeon).", "r²SCAN single point (9 atoms, 486 k-points): 30 s on 4 vCPUs (AMD EPYC).", "Together these used 19 vCPU-minutes."]}}